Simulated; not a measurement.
{"material": "amorphous Al₆₃Si₃₂B₅ oxynitride with 33% N", "nominal_atomic_percent": {"Al": 25.98, "B": 2.06, "N": 19.39, "O": 39.37, "Si": 13.2}, "how_its_cells_were_made": "The learned potential PET-MAD-S 1.6 cooled 6 melts of about 98 atoms (starting temperature 3900 to 4500 K) at 110 to 120 K/ps, with its pressure corrected to DFT's, to 45% of their starting temperature, and then to 300 K in a few ps. VASP, in r²SCAN+rVV10 without spin, then relaxed each glass's atoms and volume at 0 K. Springs kept the hot anions from pairing. So fast a quench leaves more disorder than a real glass has, and the composition may really crystallise or unmix.", "cell": "Number 5 of 6. One cell's values scatter about the glass's.", "atoms_in_the_cell": {"Al": 25, "B": 2, "N": 19, "O": 38, "Si": 13}, "structure": {"method": "A learned potential's quench, last relaxed in r²SCAN+rVV10 by our DFT code.", "cubic_cell_side_angstrom": 10.241, "positions_angstrom": {"Al": [[8.2, 7.16, 1.22], [0.08, 4.79, 5.75], [4.01, 8.67, 4.09], [5.15, 6.43, 1.42], [4.22, 0.42, 2.37], [4.12, 4.04, 9.66], [7.91, 5.41, 3.24], [7.02, 8.87, 9.57], [3.23, 5.02, 6.92], [2.14, 7.49, 2.36], [6.69, 8.32, 3.34], [6.01, 2.62, 5.39], [0.66, 1.91, 0.36], [4.59, 3.82, 2.4], [8.42, 0.5, 3.97], [8.6, 2.73, 7.49], [0.05, 9.51, 0.66], [8.56, 5.51, 8.61], [5.4, 6.7, 8.45], [9.55, 3.19, 3.05], [2.69, 6.21, 9.79], [7.98, 0.39, 0.77], [8.82, 4.07, 0.6], [7.36, 5.17, 6.4], [1.52, 10.2, 3.02]], "B": [[2.44, 2.61, 3.61], [0.36, 2.37, 5.08]], "N": [[8.38, 8.85, 0.62], [0.02, 2.94, 6.47], [8.37, 8.93, 3.77], [0.22, 3.49, 1.37], [4.13, 10.2, 0.51], [0.58, 8.58, 2.27], [1.45, 8.35, 6.8], [9.86, 1.67, 4.09], [1.94, 1.0, 6.52], [5.36, 1.98, 1.77], [5.63, 7.73, 10.01], [7.87, 3.71, 2.23], [4.12, 9.69, 5.59], [3.44, 7.26, 1.0], [3.98, 5.55, 8.55], [3.01, 1.3, 3.82], [6.75, 6.77, 2.27], [5.49, 7.69, 4.72], [2.8, 3.43, 2.51]], "O": [[5.38, 8.01, 7.37], [7.98, 1.17, 7.75], [7.21, 3.43, 6.49], [1.09, 2.17, 8.96], [1.48, 5.85, 2.17], [9.16, 6.58, 2.62], [0.09, 7.13, 4.74], [4.59, 5.25, 5.82], [2.68, 7.36, 4.29], [8.64, 5.84, 0.09], [5.69, 3.39, 3.77], [5.45, 9.54, 3.02], [1.3, 0.68, 1.42], [9.44, 0.98, 0.17], [1.21, 6.67, 9.0], [1.67, 5.7, 6.1], [7.98, 8.73, 8.14], [2.6, 3.5, 7.35], [3.15, 8.34, 8.92], [4.59, 5.61, 3.15], [7.05, 1.62, 4.37], [5.03, 4.7, 0.84], [6.9, 5.81, 8.0], [9.08, 5.46, 6.89], [4.69, 2.43, 9.41], [6.91, 5.56, 4.77], [1.47, 3.11, 4.55], [6.88, 9.75, 6.06], [2.46, 4.5, 0.13], [1.1, 9.57, 4.61], [9.57, 10.03, 6.39], [3.03, 9.23, 2.75], [9.36, 4.55, 4.26], [6.58, 0.44, 9.95], [8.68, 3.74, 9.02], [7.83, 1.11, 2.3], [0.72, 9.26, 9.31], [4.52, 2.08, 6.02]], "Si": [[1.46, 2.39, 7.43], [4.09, 8.58, 0.04], [0.94, 9.87, 6.16], [5.5, 8.86, 6.06], [1.53, 7.27, 5.47], [1.56, 8.19, 8.5], [8.13, 9.95, 7.13], [5.16, 1.25, 0.17], [3.44, 0.98, 5.54], [6.75, 2.36, 2.79], [5.26, 6.01, 4.57], [1.71, 4.38, 1.63], [9.7, 7.95, 3.41]]}}, "density": {"method": "The volume that VASP's r²SCAN+rVV10 gave after the learned potential's quench.", "known_error": "It was 4% from the measured density (root mean square) in 45 oxide glasses and dense films.", "g_per_cm3": 2.99}, "thermal_conductivity": {"method": "Calculated by the harmonic theory of Allen and Feldman, in r²SCAN+rVV10 without spin, by our plane-wave PAW DFT code. That relaxed the cell's atoms again at its volume, to 0.003 eV/Å, and found its force constants by perturbation theory, at 500 eV and Γ. They were interpolated to 4×4×4 wavevectors, with the long-ranged forces of the Born charges. A mode's diffusivity sums its couplings to the others by the heat flux, and we gave that sum's delta function a Gaussian's standard deviation of 1.7 meV, which is four spacings of the lower half of the modes. The modes have Bose–Einstein statistics, and the structure is frozen at every temperature. Anharmonicity, the long free paths of sound waves, any electrons' heat and a film's interfaces are left out.", "known_error": "It usually reads low, and it failed its check on films. For about 55 bulk oxide glasses at room temperature, it gave a median 0.8 of the measured value, and 0.65 to 1.1 for eight in ten. About a quarter of those were measured as diffusivities, which we multiplied by our own heat capacities. For 19 oxide and nitride films the median was 0.8 too, but that range was 0.5 to 1.6, and it predicted the changes between one laboratory's films no better than assuming none. In–Zn and In–Ga–Zn oxides read 0.45 to 0.75, and no oxide of Hf or Zr could be checked. Other temperatures are nearly unchecked, and the cold values can be much lower still, as Si₃N₄'s was at 100 K.", "cautions": ["Some of these results are doubtful; see the notes after them."], "at_300_k_w_per_m_k": 1.33, "along_x_y_and_z_at_300_k_w_per_m_k": [1.28, 1.38, 1.33], "by_temperature_w_per_m_k": {"100 K": 0.513, "150 K": 0.809, "200 K": 1.04, "250 K": 1.21, "300 K": 1.33, "400 K": 1.5, "500 K": 1.59, "600 K": 1.65}, "notes_on_the_results": {"cautions": ["In this cell, halving or doubling the Gaussian changes the value at 100 K by 12%."]}}, "dielectric_response": {"method": "Perturbation theory in r²SCAN+rVV10 by our DFT code, on a shifted 2×2×2 mesh, with the ions' part from the harmonic modes at Γ. One soft mode can dominate that part in a cell.", "known_error": "These weren't themselves checked against measurements. In 356 oxide cells both constants were a median 2% above those of a method in VASP, whose static constant erred by about 25% against measured oxides. That one was 1.6 to 1.8 times too high for five of nine films with much La or Zr, and only 0.4 to 0.6 of the four highest measured constants, those of Nb₂O₅, SrTa₂O₆, LaLuO₃ and a bismuth borate.", "electronic_dielectric_constant": 3.13, "static_dielectric_constant": 8.15, "mean_born_charges_e": {"Al": 2.73, "B": 2.07, "N": -2.21, "O": -1.91, "Si": 3.23}}, "run_times": ["r²SCAN+rVV10 relaxation, perturbation theory with a field and Allen–Feldman sums in our DFT code (97 atoms): 301 s on 16 vCPUs (AMD EPYC)."]}